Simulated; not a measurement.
{"formula": "NiV2O6", "space_group": "C2/c", "property": "electronic permittivity and Born charges", "method": {"name": "HSE06 perturbation theory, with the ions held, on the structure from r²SCAN+U (U = 2.4 eV on Ni and 1 eV on V), in its magnetic order", "program": "dft", "known_error": "In our tests of HSE06 on 15 magnetic insulators, beside four in which it gave no value or didn't finish, the electronic permittivity was typically 6% from the measured one, and no crystal's mean error was much over 10%, except in two compounds of Eu, whose values were 20 and 51% too high."}, "notes": ["The indices and the reflectance, at normal incidence, hold well below the gap and above the vibrations, and the polarisability is by Clausius and Mossotti's relation. A single permittivity is a mean over directions, and the single index and the reflectance follow from the mean electronic permittivity. The principal indices are listed lowest first, and the birefringence is their spread.", "Tensors have x along a and y in the plane of a and b, and a Born tensor is that of the atom at its site's listed position, with a row for each direction of the field. An element's sites are numbered in the structure's order.", "The structure's stability wasn't tested in HSE06.", "The remaining notes are on the crystal's structure and ground state.", "In our tests on oxides of divalent Mn or Ni, the gap in r²SCAN with a U was mostly too narrow, by up to 1.8 eV.", "r²SCAN+U can choose the wrong magnetic order, or give one to a crystal that really has none."], "caution": "The crystal's structure or ground state is in some doubt; see the notes after the results.", "values": {"electronic_permittivity": 4.09, "refractive_index": 2.02, "principal_refractive_indices": [1.982, 2.009, 2.072], "birefringence": 0.09, "reflectance_below_the_gap": 0.114, "electronic_polarisability_Å3_per_formula_unit": 14.3, "electronic_permittivity_tensor": [[3.97, 0, -0.12], [0, 4.03, 0], [-0.12, 0, 4.25]], "born_charges_e": [{"site": "Ni", "mean": 2.61, "tensor": [[2.91, 0, 0.34], [0, 2.66, 0], [0.25, 0, 2.27]]}, {"site": "V", "mean": 4.65, "tensor": [[4.02, 0.69, -0.71], [0.1, 4.3, -0.18], [-0.61, 0.38, 5.62]]}, {"site": "O1", "mean": -1.8, "tensor": [[-2.84, -0.47, -0.82], [-0.51, -1.02, 0.24], [-0.71, -0.07, -1.53]]}, {"site": "O2", "mean": -2.43, "tensor": [[-1.34, -0.84, 1.3], [-0.64, -1.55, 1.61], [1.25, 2.26, -4.4]]}, {"site": "O3", "mean": -1.73, "tensor": [[-1.29, -1.37, 0.05], [-0.9, -3.06, 0.02], [-0.06, -0.37, -0.83]]}]}, "structure": {"cell": {"a": 9.902, "b": 8.893, "c": 5.742, "beta": 110.99}, "sites": [["Ni", "4e", 0, 0.0833, 0.25], ["V", "8f", 0.2039, 0.4078, 0.2427], ["O", "8f", 0.1138, 0.0809, 0.6392], ["O", "8f", 0.1386, 0.4896, 0.9436], ["O", "8f", 0.1466, 0.2331, 0.2248]], "relaxed_in": "r²SCAN+U (U = 2.4 eV on Ni and 1 eV on V)", "starting_structure": "a calculated one from the Materials Project"}, "ground_state": {"method": "r²SCAN+U", "program": "dft", "energy_above_hull_meV_per_atom": 1, "magnetic_order": "ferromagnetic", "kind_of_order_is_decided_in_this_method": false}, "notes_on_the_results": {"notes": ["The remaining notes are on the crystal's structure and ground state.", "The magnetic order is undecided, since the lowest states are too close to rank with confidence.", "The gap depends on the order: in r²SCAN+U and on the same k-points, another state, with opposed spins and no net moment, has a gap that is 0.08 eV wider."]}, "run_times": {"this_property": ["HSE06 single point (18 atoms, 18 k-points, spin-polarised): 25 s on 16 vCPUs (AMD EPYC).", "HSE06 DFPT permittivity and Born charges with their ground state (18 atoms, 18 k-points, further k-points of its own for the field's response, spin-polarised): 5.4 min on 32 vCPUs (AMD EPYC).", "Together these used 3.0 vCPU-hours."]}}